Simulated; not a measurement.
{"formula": "C5H8LiNO4", "space_group": "P1", "property": "electronic permittivity and Born charges", "method": {"name": "HSE06 perturbation theory, with the ions held, on the structure from r²SCAN+rVV10", "program": "dft", "known_error": "In our tests of HSE06 on 19 crystals without moments, the electronic permittivity was typically 2% from the measured one, and at worst 35% too low, but no tested crystal was molecular or hydrogen-bonded."}, "notes": ["The indices and the reflectance, at normal incidence, hold well below the gap and above the vibrations, and the polarisability is by Clausius and Mossotti's relation. A single permittivity is a mean over directions, and the single index and the reflectance follow from the mean electronic permittivity. The principal indices are listed lowest first, and the birefringence is their spread.", "Tensors have x along a and y in the plane of a and b, and a Born tensor is that of the atom at its site's listed position, with a row for each direction of the field. An element's sites are numbered in the structure's order.", "The structure's stability wasn't tested in HSE06.", "The remaining notes are on the crystal's structure and ground state.", "The gap in r²SCAN+rVV10 is typically 20 to 30% too narrow, by our tests."], "structure": {"cell": {"a": 5.277, "b": 7.796, "c": 7.805, "alpha": 90.2, "beta": 106.76, "gamma": 95.83}, "sites": [["Li", "1a", 0.0015, 0.0018, -0.0043], ["Li", "1a", 0.2017, 0.5228, 0.4425], ["C", "1a", 0.1138, 0.8773, 0.3643], ["C", "1a", 0.181, 0.3556, 0.0857], ["C", "1a", 0.3327, 0.6692, 0.9114], ["C", "1a", 0.4161, 0.8572, 0.8875], ["C", "1a", 0.4639, 0.394, 0.0715], ["C", "1a", 0.5355, 0.587, 0.0595], ["C", "1a", 0.6825, 0.187, 0.5189], ["C", "1a", 0.7002, 0.3813, 0.5472], ["C", "1a", 0.8687, 0.9321, 0.4096], ["C", "1a", 0.9149, 0.1232, 0.4674], ["O", "1a", 0.0219, 0.2504, 0.971], ["O", "1a", 0.1254, 0.4325, 0.2078], ["O", "1a", 0.1667, 0.9427, 0.2313], ["O", "1a", 0.2351, 0.9592, 0.8536], ["O", "1a", 0.2493, 0.7747, 0.4682], ["O", "1a", 0.515, 0.44, 0.5948], ["O", "1a", 0.6535, 0.9041, 0.8979], ["O", "1a", 0.8899, 0.4762, 0.5181], ["N", "1a", 0.5006, 0.2954, 0.9189], ["N", "1a", 0.8088, 0.8225, 0.5521], ["H", "1a", 0.097, 0.1458, 0.5792], ["H", "1a", 0.1384, 0.6584, 0.9365], ["H", "1a", 0.3057, 0.6045, 0.7816], ["H", "1a", 0.3886, 0.1749, 0.8965], ["H", "1a", 0.4538, 0.3588, 0.7994], ["H", "1a", 0.495, 0.1498, 0.4143], ["H", "1a", 0.545, 0.646, 0.1887], ["H", "1a", 0.6015, 0.3501, 0.1925], ["H", "1a", 0.657, 0.1276, 0.6408], ["H", "1a", 0.6105, 0.8208, 0.5472], ["H", "1a", 0.7019, 0.2755, 0.9452], ["H", "1a", 0.734, 0.6094, 0.0418], ["H", "1a", 0.6957, 0.9113, 0.2912], ["H", "1a", 0.8421, 0.694, 0.5361], ["H", "1a", 0.9329, 0.8665, 0.676], ["H", "1a", 0.9511, 0.1958, 0.3558]], "relaxed_in": "r²SCAN+rVV10", "starting_structure": "a measured one from the Crystallography Open Database"}, "values": {"electronic_permittivity": 2.48, "refractive_index": 1.57, "principal_refractive_indices": [1.522, 1.588, 1.609], "birefringence": 0.087, "reflectance_below_the_gap": 0.05, "electronic_polarisability_Å3_per_formula_unit": 12.0, "electronic_permittivity_tensor": [[2.58, -0.01, -0.04], [-0.01, 2.52, -0.01], [-0.04, -0.01, 2.32]], "born_charges_e": [{"site": "Li1", "mean": 1.17, "tensor": [[1.22, 0.13, -0.05], [-0.01, 1.14, -0.02], [0.05, 0.04, 1.15]]}, {"site": "Li2", "mean": 1.19, "tensor": [[1.25, -0.12, -0.02], [0, 1.2, 0.07], [-0.07, 0.01, 1.13]]}, {"site": "C1", "mean": 1.6, "tensor": [[1.7, -0.46, -0.18], [-0.51, 1.29, -1.12], [-0.3, -1.02, 1.8]]}, {"site": "C2", "mean": 1.58, "tensor": [[1.74, 0.31, -0.13], [0.39, 1.23, 1.05], [-0.28, 1.05, 1.77]]}, {"site": "C3", "mean": -0.15, "tensor": [[0.05, -0.08, -0.06], [-0.02, -0.56, -0.01], [-0.03, 0.07, 0.07]]}, {"site": "C4", "mean": 1.75, "tensor": [[2.79, -0.26, 0.32], [-0.22, 2.05, -0.29], [0.37, -0.36, 0.43]]}, {"site": "C5", "mean": 0.25, "tensor": [[0.01, -0.34, -0.35], [-0.23, 0.31, 0.24], [-0.16, 0.19, 0.44]]}, {"site": "C6", "mean": 0.09, "tensor": [[0.01, 0.08, 0.07], [-0.12, 0.12, -0.07], [0, -0.12, 0.13]]}, {"site": "C7", "mean": -0.13, "tensor": [[0.1, 0.03, -0.02], [-0.22, -0.55, -0.07], [-0.03, -0.1, 0.07]]}, {"site": "C8", "mean": 1.73, "tensor": [[2.63, 0.05, -0.63], [0.41, 1.97, 0.06], [-0.79, 0.11, 0.58]]}, {"site": "C9", "mean": 0.22, "tensor": [[-0.08, 0.41, -0.09], [0.34, 0.35, -0.27], [-0.02, -0.23, 0.41]]}, {"site": "C10", "mean": 0.04, "tensor": [[0.01, -0.14, 0.09], [-0.05, 0.07, 0.07], [0.06, 0.12, 0.04]]}, {"site": "O1", "mean": -1.44, "tensor": [[-1.64, -0.22, -0.26], [-0.45, -1.38, -0.59], [-0.44, -0.59, -1.3]]}, {"site": "O2", "mean": -1.32, "tensor": [[-1.31, 0.11, 0.35], [0.22, -1.03, -0.5], [0.61, -0.46, -1.61]]}, {"site": "O3", "mean": -1.33, "tensor": [[-1.2, -0.09, 0.25], [-0.22, -1.06, 0.58], [0.47, 0.46, -1.73]]}, {"site": "O4", "mean": -1.6, "tensor": [[-1.91, 0.7, -0.35], [0.39, -1.88, 0.05], [-0.34, 0.11, -1.02]]}, {"site": "O5", "mean": -1.43, "tensor": [[-1.54, 0.3, -0.33], [0.56, -1.49, 0.58], [-0.37, 0.55, -1.27]]}, {"site": "O6", "mean": -1.52, "tensor": [[-2.19, 0.61, 0.5], [0.18, -1.18, -0.02], [0.59, -0.12, -1.18]]}, {"site": "O7", "mean": -1.41, "tensor": [[-2.25, -0.57, -0.08], [-0.23, -1.17, 0.08], [-0.24, 0, -0.8]]}, {"site": "O8", "mean": -1.5, "tensor": [[-1.84, -0.71, 0.25], [-0.46, -1.91, 0.02], [0.39, 0.2, -0.75]]}, {"site": "N1", "mean": -0.85, "tensor": [[-1.01, 0, 0.16], [-0.12, -0.87, -0.16], [0.02, -0.03, -0.67]]}, {"site": "N2", "mean": -0.79, "tensor": [[-0.81, -0.14, -0.11], [0.06, -0.99, 0.05], [-0.09, 0.01, -0.58]]}, {"site": "H1", "mean": 0.02, "tensor": [[-0.03, 0.02, -0.09], [0.03, 0.05, -0.07], [-0.08, -0.05, 0.02]]}, {"site": "H2", "mean": 0.0, "tensor": [[-0.12, 0, 0.02], [-0.02, 0.06, 0.04], [-0.01, 0.02, 0.08]]}, {"site": "H3", "mean": 0.08, "tensor": [[0.14, -0.01, 0.01], [-0.01, 0.07, 0.01], [0.02, -0.03, 0.03]]}, {"site": "H4", "mean": 0.6, "tensor": [[0.36, 0.12, 0.04], [0.3, 1.2, 0.18], [0.03, 0.18, 0.25]]}, {"site": "H5", "mean": 0.53, "tensor": [[0.38, 0.14, -0.31], [0.03, 0.34, -0.15], [-0.22, -0.25, 0.86]]}, {"site": "H6", "mean": 0.06, "tensor": [[0.02, 0.07, -0.03], [0.12, 0.12, 0], [-0.01, -0.01, 0.03]]}, {"site": "H7", "mean": 0.01, "tensor": [[0.1, 0.05, 0], [0.06, 0.03, -0.03], [0.05, -0.03, -0.11]]}, {"site": "H8", "mean": 0.03, "tensor": [[0.08, 0.07, 0.06], [0.03, -0.01, 0.02], [0, 0.03, 0.03]]}, {"site": "H9", "mean": 0.05, "tensor": [[0.03, 0.02, 0.08], [0.07, 0.07, 0.03], [0.07, 0.04, 0.04]]}, {"site": "H10", "mean": 0.53, "tensor": [[1.02, 0.07, 0.19], [-0.01, 0.3, 0.02], [0.2, 0.06, 0.28]]}, {"site": "H11", "mean": 0.63, "tensor": [[1.36, -0.13, 0.24], [-0.02, 0.26, -0.02], [0.28, -0.05, 0.27]]}, {"site": "H12", "mean": 0.03, "tensor": [[-0.06, -0.08, 0.04], [-0.02, 0.08, 0.02], [0.01, 0.02, 0.08]]}, {"site": "H13", "mean": 0.04, "tensor": [[0.07, -0.05, 0.01], [-0.04, 0.06, 0.01], [-0.05, 0.04, 0]]}, {"site": "H14", "mean": 0.63, "tensor": [[0.3, 0, 0.02], [-0.24, 1.37, 0.11], [0.01, -0.01, 0.23]]}, {"site": "H15", "mean": 0.52, "tensor": [[0.53, 0.1, 0.35], [0.02, 0.26, 0.08], [0.29, 0.18, 0.77]]}, {"site": "H16", "mean": 0.06, "tensor": [[0.09, 0.01, 0.01], [0.02, 0.08, 0.02], [0.01, -0.02, 0.02]]}]}, "ground_state": {"method": "r²SCAN+rVV10", "program": "dft", "energy_above_hull_meV_per_atom": 85, "magnetic_order": "none"}, "notes_on_the_results": {"notes": ["Light that passes straight through the layers has indices of 1.587 and 1.607, which differ by 0.020."]}, "run_times": {"this_property": ["HSE06 single point (38 atoms, 12 k-points): 13 s on 16 vCPUs (AMD EPYC).", "HSE06 DFPT permittivity and Born charges with their ground state (38 atoms, 12 k-points, further k-points of its own for the field's response): 76 s on 16 vCPUs (Intel Xeon).", "Together these used 24 vCPU-minutes."]}}